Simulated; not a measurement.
{"formula": "Na2W2O7", "space_group": "Cmc2_1", "property": "Bader charges", "method": {"name": "r²SCAN, with Bader's analysis of the density", "program": "our DFT code", "known_error": "In our tests on over 100 crystals, our DFT code's and VASP's mean charges of an element differed by 0.01 e in the median, and by about 0.3 e at most, in perchlorates, where our DFT code's match a calculation with all the electrons."}, "notes": ["Sites are numbered by element in the order of the structure's list, and are given only where an element's atoms differ by 0.05 e or more.", "A Bader charge is not an oxidation state: in a salt it's usually smaller, and in an alloy it also counts how the atoms share the space.", "Our own script averages the atoms' charges, and gives any maximum of the density on a bond between two like atoms of a non-metal or metalloid to those atoms.", "The values leave out spin–orbit coupling.", "The remaining notes are on the crystal's structure and ground state.", "A real form can lie above another if it is made at high pressure or temperature. DFT can also misrank two forms, as r²SCAN puts rutile above anatase, and hcp Co above bcc.", "The gap in r²SCAN is typically 20 to 30% too narrow, by our tests."], "structure": {"cell": {"a": 3.797, "b": 26.664, "c": 5.458}, "sites": [["Na", "4a", 0, 0.0505, 0], ["Na", "4a", 0, 0.2149, 0.4523], ["W", "4a", 0, 0.3405, 0.478], ["W", "4a", 0, 0.4447, 1.0033], ["O", "4a", 0, 0.0476, 0.526], ["O", "4a", 0, 0.147, 1.0024], ["O", "4a", 0, 0.29, 0.6891], ["O", "4a", 0, 0.3064, 0.206], ["O", "4a", 0, 0.3915, 0.809], ["O", "4a", 0, 0.4101, 0.3057], ["O", "4a", 0, 0.4911, 0.7428]], "relaxed_in": "r²SCAN", "starting_structure": "a calculated one from the Materials Project"}, "values": {"mean_charges_e": {"Na": 0.9, "W": 3.13, "O": -1.15}, "charges_of_unlike_sites_e": {"O1": -1.21, "O2": -1.2, "O3": -1.09, "O4": -1.04, "O5": -1.08, "O6": -1.22, "O7": -1.23}, "mean_basin_volumes_Å3": {"Na": 8.4, "W": 8.9, "O": 14.7}}, "ground_state": {"method": "r²SCAN", "program": "our DFT code", "energy_above_hull_meV_per_atom": 9, "magnetic_order": "none"}, "notes_on_the_results": {"notes": ["The remaining notes are on the crystal's structure and ground state.", "The crystal lies 9 meV per atom above another structure of this formula, a measured one (COD 2106575) in space group Cmce."]}, "run_times": {"this_property": ["Our DFT code, r²SCAN single point with Bader charges (22 atoms, 160 k-points): 51 s on 4 vCPUs (AMD EPYC)."]}}